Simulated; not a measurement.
{"material": "amorphous B₀.₇Sc₀.₃O₁.₅ on AlGaAs₂", "family": "amorphous insulators on silicon, germanium and other cubic channels", "design": {"channel": "AlGaAs2", "host": "B", "guest": "Sc", "share": 0.3, "nitrogen": 0}, "what": "one cell of amorphous B₀.₇Sc₀.₃O₁.₅", "formula": "Sc15B35O75", "method": "Quenched from the melt with the learned potential PET-MAD, which also gave the vibrations, and relaxed with its cell in r²SCAN (our DFT code). The gap with vibrations is from one snapshot, so its difference from the gap at rest is noisy. A gap is at Γ. It passes over one filled level for every 20 anions, and up to as many empty ones that are spread over fewer than ten atoms. The optical permittivity is from r²SCAN in VASP.", "check_against_measurements": {"summary": "This method failed its check, against internal photoemission from one group on 12 channels and photoemission from seven groups on silicon. Between channels, a change in the insulator's conduction edge over the channel's valence edge was 0.68 eV off (root mean square), where 0.5 was allowed and predicting no change gives 0.70. A change of insulator was 0.69 eV off for electrons, against 0.64, and 0.87 for holes, against 0.92. Without silica, both were about twice as far off as predicting no change. Against internal photoemission, the conduction edges of insulators other than silica lay 0.5 eV too low on silicon, on average, and 0.5 eV too high on germanium. Barriers for holes were 0.7 eV too high on average, and Al₂O₃'s and HfO₂'s on silicon 0.9 to 2.3 eV too high. Nine of the alloy channels weren't compared, SiGe among them. The channel's gap, which the barrier for electrons subtracts, is unchecked, as are the density, the permittivity and the bonds.", "properties": {}}, "caveats": ["By our own rule, a cell is partly crystallised if its cations' strongest Bragg peak is over half a perfect crystal's. Glassy ones have 0.15 to 0.4 of it, and some lie between.", "The hybrid's gaps of these glasses can miss those of real films by about 2 eV either way. Silica's is 9.9 eV against a measured 8.9 (Afanas'ev and Stesmans, 2000)."], "quench_ps": 14.4, "partly_crystallised": false, "density_g_cm3": 2.329, "optical_permittivity_zz": 2.561, "gap_ev": {"r2scan": 4.972, "hse06": 6.322, "dielectric_dependent_pbe0": 8.419, "dielectric_dependent_pbe0_with_vibrations": 8.202}, "cations": {"B": {"anions_around": 3.029, "median_bond_angstrom": 1.375}, "Sc": {"anions_around": 6.067, "median_bond_angstrom": 2.124}}, "largest_force_left_ev_angstrom": 0.73, "structure_from_learned_potential": {"lattice_angstrom": [[11.798, 0.0, 0.0], [0.0, 11.798, 0.0], [0.0, 0.0, 11.798]], "sites_fractional": [["B", 0.2865, 0.6537, 0.6962], ["O", 0.0529, 0.3666, 0.6338], ["O", 0.0423, 0.0986, 0.455], ["O", 0.7446, 0.4924, 0.7612], ["B", 0.1819, 0.9755, 0.1692], ["B", 0.1197, 0.1535, 0.39], ["O", 0.0765, 0.9419, 0.1926], ["Sc", 0.6421, 0.0152, 0.2337], ["B", 0.134, 0.7941, 0.6565], ["B", 0.3828, 0.8146, 0.4623], ["Sc", 0.3329, 0.987, 0.6861], ["O", 0.6448, 0.8489, 0.2953], ["O", 0.7755, 0.1995, 0.4376], ["O", 0.3974, 0.1762, 0.6357], ["O", 0.433, 0.9107, 0.9966], ["B", 0.1645, 0.4314, 0.9241], ["B", 0.3858, 0.9248, 0.8946], ["O", 0.1093, 0.4013, 0.8243], ["B", 0.9314, 0.7303, 0.0742], ["B", 0.6727, 0.2153, 0.3767], ["O", 0.8602, 0.6709, 0.0038], ["Sc", 0.3322, 0.1744, 0.2434], ["O", 0.2356, 0.4423, 0.6721], ["O", 0.0721, 0.5706, 0.5306], ["O", 0.3728, 0.6483, 0.7754], ["O", 0.3048, 0.4485, 0.4756], ["O", 0.2818, 0.4117, 0.9284], ["Sc", 0.9161, 0.0112, 0.1156], ["O", 0.5519, 0.6627, 0.0254], ["O", 0.2066, 0.0831, 0.123], ["Sc", 0.4241, 0.6735, 0.132], ["O", 0.8592, 0.8145, 0.8677], ["O", 0.8797, 0.0218, 0.5745], ["B", 0.2802, 0.4967, 0.5783], ["O", 0.883, 0.2938, 0.5742], ["O", 0.6995, 0.6927, 0.8875], ["O", 0.5363, 0.6728, 0.2703], ["O", 0.966, 0.9505, 0.7704], ["O", 0.1681, 0.903, 0.6606], ["B", 0.7191, 0.1163, 0.0134], ["Sc", 0.6629, 0.6317, 0.7139], ["O", 0.9032, 0.4919, 0.3831], ["O", 0.5659, 0.4832, 0.2567], ["Sc", 0.4622, 0.0839, 0.0021], ["B", 0.6346, 0.6137, 0.5144], ["B", 0.4596, 0.3196, 0.1015], ["Sc", 0.0341, 0.4287, 0.4532], ["B", 0.6308, 0.2473, 0.8946], ["B", 0.4317, 0.7476, 0.7765], ["Sc", 0.773, 0.7896, 0.4073], ["O", 0.0285, 0.6845, 0.1187], ["O", 0.5377, 0.7561, 0.7342], ["O", 0.3108, 0.571, 0.05], ["O", 0.8086, 0.0471, 0.2434], ["O", 0.5865, 0.5309, 0.8763], ["O", 0.3721, 0.8443, 0.8097], ["B", 0.2878, 0.1863, 0.601], ["O", 0.2141, 0.1103, 0.3453], ["O", 0.6509, 0.3268, 0.3501], ["B", 0.3434, 0.4683, 0.007], ["B", 0.8717, 0.8922, 0.781], ["O", 0.7145, 0.9303, 0.5151], ["O", 0.1104, 0.4736, 0.0142], ["O", 0.9009, 0.8351, 0.1144], ["O", 0.542, 0.3012, 0.1831], ["B", 0.7929, 0.9519, 0.5994], ["B", 0.8885, 0.6039, 0.3851], ["O", 0.9011, 0.6674, 0.4895], ["B", 0.5861, 0.3696, 0.2655], ["B", 0.3112, 0.3348, 0.4485], ["O", 0.3853, 0.8627, 0.5674], ["O", 0.3544, 0.0316, 0.8605], ["O", 0.9051, 0.8855, 0.376], ["O", 0.1206, 0.7071, 0.332], ["Sc", 0.553, 0.1584, 0.6932], ["O", 0.4351, 0.0327, 0.2019], ["Sc", 0.0429, 0.0393, 0.6487], ["O", 0.6245, 0.3411, 0.8284], ["B", 0.1224, 0.1686, 0.1345], ["B", 0.6126, 0.6271, 0.9398], ["O", 0.5237, 0.998, 0.6771], ["Sc", 0.8855, 0.0499, 0.4035], ["Sc", 0.9984, 0.7955, 0.2632], ["O", 0.4415, 0.4231, 0.0554], ["O", 0.2142, 0.1079, 0.6425], ["B", 0.806, 0.7292, 0.9209], ["O", 0.1746, 0.2693, 0.1766], ["B", 0.3871, 0.9278, 0.1976], ["B", 0.7823, 0.2362, 0.5533], ["O", 0.6817, 0.716, 0.5555], ["B", 0.9729, 0.2773, 0.6494], ["O", 0.0145, 0.1538, 0.1189], ["B", 0.6614, 0.4515, 0.8241], ["O", 0.552, 0.1642, 0.8689], ["O", 0.9939, 0.1878, 0.7107], ["O", 0.7111, 0.2287, 0.9739], ["O", 0.1193, 0.4435, 0.2742], ["B", 0.5898, 0.5798, 0.3123], ["O", 0.3961, 0.2259, 0.0775], ["O", 0.7805, 0.8959, 0.7016], ["B", 0.2349, 0.7142, 0.3276], ["O", 0.8602, 0.6758, 0.2994], ["O", 0.811, 0.0549, 0.9968], ["O", 0.4536, 0.8331, 0.2163], ["O", 0.6614, 0.5945, 0.4016], ["Sc", 0.1503, 0.5678, 0.1461], ["O", 0.4942, 0.8093, 0.4201], ["O", 0.1906, 0.7111, 0.7175], ["O", 0.5839, 0.5471, 0.5879], ["B", 0.1262, 0.3308, 0.2654], ["O", 0.2538, 0.2629, 0.5218], ["O", 0.3093, 0.6068, 0.5914], ["B", 0.5372, 0.7955, 0.3035], ["O", 0.6238, 0.0733, 0.0703], ["O", 0.0855, 0.2699, 0.3596], ["O", 0.3576, 0.2999, 0.3511], ["O", 0.2892, 0.7815, 0.4076], ["B", 0.135, 0.4028, 0.713], ["O", 0.2874, 0.6559, 0.2421], ["Sc", 0.5659, 0.8638, 0.5931], ["B", 0.0096, 0.6651, 0.5409], ["O", 0.6961, 0.2138, 0.6218], ["O", 0.607, 0.128, 0.3492], ["O", 0.0378, 0.7636, 0.5962], ["O", 0.2738, 0.9048, 0.1845]]}, "structure_after_r2scan": {"lattice_angstrom": [[11.533, -0.06, 0.451], [-0.06, 11.933, 0.089], [0.451, 0.089, 11.687]], "sites_fractional": [["B", 0.3138, 0.6559, 0.6933], ["O", 0.0356, 0.3707, 0.6409], ["O", 0.0576, 0.1075, 0.4907], ["O", 0.7937, 0.537, 0.7538], ["B", 0.18, 0.9632, 0.1394], ["B", 0.1364, 0.1658, 0.4221], ["O", 0.0762, 0.9106, 0.1437], ["Sc", 0.6333, 0.0338, 0.2159], ["B", 0.1383, 0.7844, 0.6809], ["B", 0.358, 0.7931, 0.4582], ["Sc", 0.3285, 0.9663, 0.675], ["O", 0.6192, 0.8749, 0.2826], ["O", 0.7743, 0.2205, 0.4155], ["O", 0.396, 0.2314, 0.646], ["O", 0.4832, 0.9531, 0.9688], ["B", 0.1373, 0.4187, 0.9305], ["B", 0.4351, 0.9499, 0.8698], ["O", 0.0871, 0.3861, 0.8325], ["B", 0.8788, 0.7227, 0.1077], ["B", 0.6742, 0.2372, 0.3521], ["O", 0.8014, 0.6829, 0.0341], ["Sc", 0.3394, 0.1669, 0.2422], ["O", 0.2218, 0.4393, 0.6782], ["O", 0.066, 0.5778, 0.5317], ["O", 0.4087, 0.6662, 0.7566], ["O", 0.3038, 0.4383, 0.4795], ["O", 0.2588, 0.414, 0.9341], ["Sc", 0.9113, 0.9875, 0.1623], ["O", 0.5235, 0.6433, 0.9956], ["O", 0.189, 0.0811, 0.1335], ["Sc", 0.4331, 0.6146, 0.1419], ["O", 0.8622, 0.8045, 0.8808], ["O", 0.891, 0.0092, 0.579], ["B", 0.2819, 0.4877, 0.5837], ["O", 0.8807, 0.2935, 0.5611], ["O", 0.6892, 0.696, 0.8742], ["O", 0.5685, 0.683, 0.2547], ["O", 0.9534, 0.9597, 0.7876], ["O", 0.1614, 0.896, 0.6774], ["B", 0.7339, 0.1174, 0.008], ["Sc", 0.7298, 0.6743, 0.6844], ["O", 0.8697, 0.5085, 0.431], ["O", 0.5554, 0.4971, 0.2315], ["Sc", 0.4819, 0.1235, 0.9648], ["B", 0.6221, 0.6186, 0.5048], ["B", 0.4478, 0.3311, 0.0944], ["Sc", 0.0089, 0.4346, 0.4683], ["B", 0.6979, 0.2519, 0.8579], ["B", 0.465, 0.7667, 0.7589], ["Sc", 0.7709, 0.8375, 0.3566], ["O", 0.9787, 0.6689, 0.1284], ["O", 0.569, 0.7877, 0.7016], ["O", 0.2703, 0.5671, 0.0679], ["O", 0.7878, 0.0149, 0.2879], ["O", 0.6353, 0.5021, 0.8968], ["O", 0.4016, 0.857, 0.8087], ["B", 0.2936, 0.1959, 0.6117], ["O", 0.2172, 0.1137, 0.352], ["O", 0.6581, 0.3472, 0.3157], ["B", 0.309, 0.4712, 0.0165], ["B", 0.8767, 0.8786, 0.788], ["O", 0.7304, 0.9223, 0.5154], ["O", 0.0722, 0.4518, 0.0228], ["O", 0.8573, 0.8188, 0.1704], ["O", 0.5396, 0.3173, 0.1607], ["B", 0.8078, 0.9301, 0.5983], ["B", 0.8719, 0.6196, 0.4427], ["O", 0.8828, 0.6664, 0.5548], ["B", 0.5838, 0.385, 0.2397], ["B", 0.3081, 0.329, 0.445], ["O", 0.3663, 0.8316, 0.5671], ["O", 0.4066, 0.0521, 0.819], ["O", 0.9487, 0.9071, 0.3561], ["O", 0.146, 0.674, 0.2773], ["Sc", 0.5359, 0.1557, 0.6778], ["O", 0.4355, 0.0191, 0.2055], ["Sc", 0.0433, 0.046, 0.6633], ["O", 0.7396, 0.3513, 0.8154], ["B", 0.1066, 0.1483, 0.1938], ["B", 0.6118, 0.6101, 0.9266], ["O", 0.4956, 0.0102, 0.605], ["Sc", 0.9089, 0.061, 0.4073], ["Sc", 0.0166, 0.7808, 0.2645], ["O", 0.4121, 0.4356, 0.0635], ["O", 0.2304, 0.1049, 0.6569], ["B", 0.7842, 0.7296, 0.9297], ["O", 0.1492, 0.2597, 0.1931], ["B", 0.3895, 0.9171, 0.1777], ["B", 0.7741, 0.2466, 0.5337], ["O", 0.665, 0.7268, 0.482], ["B", 0.9567, 0.2779, 0.649], ["O", 0.0016, 0.116, 0.2398], ["B", 0.7257, 0.4658, 0.8184], ["O", 0.5881, 0.2069, 0.8414], ["O", 0.9721, 0.1903, 0.713], ["O", 0.7706, 0.1881, 0.9199], ["O", 0.0819, 0.4355, 0.2806], ["B", 0.5714, 0.5822, 0.31], ["O", 0.3907, 0.2348, 0.0696], ["O", 0.8031, 0.8587, 0.6956], ["B", 0.2509, 0.6786, 0.3272], ["O", 0.8745, 0.695, 0.3545], ["O", 0.8036, 0.0443, 0.0575], ["O", 0.4443, 0.8168, 0.1938], ["O", 0.5827, 0.5545, 0.4185], ["Sc", 0.1021, 0.5526, 0.1467], ["O", 0.466, 0.8009, 0.3988], ["O", 0.2127, 0.7083, 0.7244], ["O", 0.6257, 0.5748, 0.6095], ["B", 0.1084, 0.3259, 0.2836], ["O", 0.2498, 0.2481, 0.5183], ["O", 0.3277, 0.5909, 0.5972], ["B", 0.5247, 0.7965, 0.2819], ["O", 0.621, 0.1196, 0.0571], ["O", 0.0925, 0.2778, 0.3921], ["O", 0.3548, 0.2999, 0.341], ["O", 0.2585, 0.7582, 0.414], ["B", 0.1176, 0.3979, 0.7194], ["O", 0.3387, 0.6138, 0.2905], ["Sc", 0.5562, 0.8636, 0.5438], ["B", 0.0009, 0.6594, 0.5808], ["O", 0.6834, 0.221, 0.6048], ["O", 0.6032, 0.1542, 0.3264], ["O", 0.0329, 0.7459, 0.647], ["O", 0.2788, 0.9029, 0.1423]]}, "run_times": ["r²SCAN and HSE06 on the channel's crystal in our DFT code (8 atoms): 41 s on 16 vCPUs (AMD EPYC).", "melt, quench and vibrations of the glass with PET-MAD, 6 runs (125 atoms): 2,438 to 2,941 s each on 4 vCPUs (AMD EPYC).", "r²SCAN relaxation of the glass in our DFT code, 6 runs (125 atoms): 363 to 1,267 s each on 16 vCPUs (AMD EPYC, Intel Xeon).", "levels of the glass in our DFT code, once with HSE06 and twice with dielectric-dependent PBE0, 6 runs (125 atoms): 294 to 540 s each on 16 vCPUs (AMD EPYC).", "melt and quench of the insulator on the channel with PET-MAD, 10 runs (250 atoms): 692 to 1,489 s each on 16 vCPUs (AMD EPYC, Intel Xeon).", "r²SCAN relaxation of the stack in our DFT code, 10 runs (250 atoms): 233 to 626 s each on 16 vCPUs (AMD EPYC, Intel Xeon)."]}